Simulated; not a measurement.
{"formula": "La2RhSi3", "space_group": "P6/mmm", "property": "Bader charges", "method": {"name": "r²SCAN, with Bader's analysis of the density", "program": "our DFT code", "known_error": "In our tests on over 100 crystals, our DFT code's and VASP's mean charges of an element differed by 0.01 e in the median, and by about 0.3 e at most, in perchlorates, where our DFT code's match a calculation with all the electrons."}, "notes": ["Sites are numbered by element in the order of the structure's list, and are given only where an element's atoms differ by 0.05 e or more.", "A Bader charge is not an oxidation state: in a salt it's usually smaller, and in an alloy it also counts how the atoms share the space.", "Our own script averages the atoms' charges, and gives any maximum of the density on a bond between two like atoms of a non-metal or metalloid to those atoms.", "Electrons between the atoms, as in an electride, count as an atom's unless the density has a maximum there."], "values": {"mean_charges_e": {"La": 1.52, "Rh": -1.26, "Si": -0.6}, "charges_of_unlike_sites_e": {"La1": 1.43, "La2": 1.56}, "mean_basin_volumes_Å3": {"La": 21.9, "Rh": 23.9, "Si": 20.8}}, "structure": {"cell": {"a": 8.295, "c": 4.369}, "sites": [["La", "1a", 0, 0, 0], ["La", "3f", 0.5, 0, 0], ["Rh", "2d", "1/3", "2/3", 0.5], ["Si", "6m", 0.1667, 0.3334, 0.5]], "relaxed_in": "r²SCAN", "starting_structure": "a calculated one from the Alexandria database"}, "ground_state": {"method": "r²SCAN", "program": "our DFT code", "energy_above_hull_meV_per_atom": 0, "magnetic_order": "none"}, "run_times": {"this_property": ["Our DFT code, r²SCAN single point with Bader charges (12 atoms, 396 k-points): 31 s on 4 vCPUs (AMD EPYC)."]}}